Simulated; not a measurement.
{"formula": "Ag2TaV2S6", "space_group": "P-1", "property": "altermagnetism and spin splitting", "method": {"name": "r²SCAN", "program": "dft", "known_error": "Its classing of a given order agreed with a second analysis for all 137 antiferromagnets in our tests, so it is as sure as the calculated order and structure."}, "notes": ["These values belong to the calculated collinear order, which may well not be the real one, and another order would have others.", "The values leave out spin–orbit coupling.", "The remaining notes are on the crystal's structure and ground state.", "r²SCAN can choose the wrong magnetic order, or give one to a crystal that really has none."], "caution": "The crystal's structure or ground state is in some doubt; see the notes after the results.", "values": {"is_altermagnet": false, "largest_spin_moment_within_a_sphere_μB": 1.82}, "structure": {"cell": {"a": 5.975, "b": 6.003, "c": 7.287, "alpha": 82.07, "beta": 73.96, "gamma": 60.51}, "sites": [["Ag", "2i", 0.2433, 0.2422, 0.4637], ["Ta", "1a", 0, 0, 0], ["V", "2i", 0.3465, 0.3487, 0.9979], ["S", "2i", 0.0738, 0.3343, 0.8022], ["S", "2i", 0.2682, 0.9982, 0.1976], ["S", "2i", 0.3977, 0.6714, 0.7885]], "relaxed_in": "r²SCAN", "starting_structure": "a calculated one from the Alexandria database"}, "ground_state": {"method": "r²SCAN", "program": "dft", "energy_above_hull_meV_per_atom": 33, "magnetic_order": "antiferromagnetic"}, "notes_on_the_results": {"notes": ["In the calculated order, spins are parallel out to 3.16 Å, and opposed in all of the V–V pairs at 3.60 Å and in none at 3.65 Å. The real crystal's pattern can be another.", "It isn't an altermagnet, since a translation takes one spin's atoms to the other's, which makes the two spins' bands the same at every k-point. None of the orders that were searched is one.", "The remaining notes are on the crystal's structure and ground state.", "The crystal's relaxation began in space group C2/m with 11 atoms in the primitive cell, and didn't keep that symmetry.", "Without a U, the gap in r²SCAN of a compound with moments on an open d shell can be several times too narrow."]}}